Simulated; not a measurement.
{"formula": "CsTlHgBr6", "space_group": "P312", "property": "effective masses", "method": {"name": "r²SCAN+rVV10 without spin–orbit coupling or phonons, as the bare bands' conductivity masses, averaged over each edge's carriers at 300 K", "program": "The DFT code and BoltzTraP2 26.3.1", "known_error": "We have no test on bands as narrow as its holes', whose masses depend strongly on the functional, and whose real carriers often hop as small polarons, while in our tests the electrons' masses of 12 semiconductors were 8% off HSE06's."}, "notes": ["A carrier's mass is the harmonic mean over directions.", "The distance to the next band is the least at one k-point, among the states within 0.1 eV of the edge.", "A density-of-states mass gives the effective density of states at 300 K, and can lie under the conductivity mass where a band isn't parabolic.", "Spin–orbit coupling on its heavy atoms can change the masses markedly.", "Coordinates of k are in the reciprocal axes of the conventional cell.", "The remaining notes are on the crystal's structure and ground state.", "The gap of a halide in r²SCAN+rVV10 is typically 25 to 35% too narrow, by our tests."], "values": {"electron_mass_mₑ": 1.1, "electron_masses_by_direction_mₑ": {"in the ab plane": 1.1, "along c": 1.0}, "electron_density_of_states_mass_mₑ": 0.93, "effective_density_of_conduction_states_at_300_K_per_cm3": 2.3e+19, "conduction_bottom_at": "Γ", "distance_to_the_next_conduction_band_eV": 1.1, "hole_mass_mₑ": 6.8, "hole_masses_by_direction_mₑ": {"in the ab plane": 4.9, "along c": 31}, "hole_density_of_states_mass_mₑ": 11, "effective_density_of_valence_states_at_300_K_per_cm3": 9.5e+20, "valence_top_at": "near k = (0, 0, 0.2)", "distance_to_the_next_valence_band_eV": 0.0}, "structure": {"cell": {"a": 7.123, "c": 8.095}, "sites": [["Cs", "1a", 0, 0, 0], ["Tl", "1d", "1/3", "2/3", 0.5], ["Hg", "1f", "2/3", "1/3", 0.5], ["Br", "6l", 0.005, 0.3677, 0.3003]], "relaxed_in": "r²SCAN+rVV10", "starting_structure": "a calculated one from the Alexandria database"}, "ground_state": {"method": "r²SCAN+rVV10", "program": "dft", "energy_above_hull_meV_per_atom": 61, "magnetic_order": "none"}, "run_times": {"this_property": ["r²SCAN+rVV10 single point with band energies, 3 runs (9 atoms, 48 k-points): from 10 s (bands at 1 k-point) to 31 s (bands at 40 k-points) on 4 vCPUs (Intel Xeon), summing to 63 s.", "r²SCAN+rVV10 single point with band energies, 3 runs (9 atoms, 48 k-points): from 8 s (bands at 161 k-points) to 24 s (bands at 320 k-points) on 16 vCPUs, summing to 55 s.", "BoltzTraP2, band interpolation and Boltzmann transport (9 atoms, 5 bands, 200 irreducible k-points): 4 s on 4 vCPUs (AMD EPYC).", "Together these used 19 vCPU-minutes."]}}